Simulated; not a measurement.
{"what": "The passage of one Si atom through monolayer h-BN with a 21.8° tilt boundary of pentagons and heptagons, with N–N bonds.", "series": ["Non-metal atoms through monolayer h-BN with a 21.8° tilt boundary of pentagons and heptagons, with N–N bonds (the atom changes)", "Si atoms through openings in monolayer h-BN (the opening changes)"], "method": "Plane-wave PAW DFT in VASP 6.6.1, with Gaussian smearing of 0.01 eV, and a correction of the energy for the cell's dipole. Structures, and every value that names no other method, are from r²SCAN+rVV10 on Γ alone, at its own lattice constant. Structures, paths and vibrations are on quicker settings (450 eV, coarser grids and softer datasets), and the values under energies are single points at 500 eV. At each minimum and top the next lower total moment was tried too. So was the next higher, if the free guest and the empty sheet have that much, if moments were opposed, or if the gap for turning a spin was under 1.2 eV. Where a low-lying state had two or more unpaired electrons on separate atoms, one start with those opposed was tried as well. The values of HSE06+D3(BJ), rev-vdW-DF2, RPBE+D3(0) are single points at those structures, from r²SCAN+rVV10's lowest spin state and any of another total within 0.4 eV, and not their own minima or saddles. D3 is added by the library dftd3, with no three-body term. The periodic cell is neutral, with one guest, and the sheet free-standing, with no substrate or field. Spin is collinear, with no spin–orbit coupling. Energies are static, with no zero-point or thermal terms, except where they say so.", "search": "The learned potential PET-MAD-S 1.6 proposed the structures: it dropped the atom on up to ten spots of each face (or of one, where they're alike) and put it at 16 random places in the sheet, all within 2.3 Å of the defect's middle, and relaxed 9 ways through, of which 3 had their minima relaxed in DFT. The minima and tops given here were then relaxed in r²SCAN+rVV10, with every atom free and the cell fixed, by our own optimiser. A hop's images were roughly relaxed across it, each with a spring to its proposed place, and its saddle was then converged with no spring. A saddle's order was tested only in the guest's own vibrations. The atom was also dropped into the widest channel in r²SCAN+rVV10 itself, and straight over the potential's best landing if that lay within the sheet and no other drop had reached it. The path is the lowest over all those hops, which may be joined through copies by symmetry. Hops that looked far lower than the highest weren't climbed. No path was tried on which the atom stays behind in place of one of the sheet's, or carries one away, so a lower route may exist.", "lab_check": "This kind missed its only measured barrier: r²SCAN+rVV10 gives 4.2 eV for H through flat graphene, four times the 1.0 eV that one lab infers for it (Sun et al., arXiv:1912.09220), perhaps of another process. H's binding to graphene is within 3% of a value inferred from its lifetime on graphite, and Si's bond in graphene's vacancy within 4% of its imaged length. Six of seven observed sites or moments are right. The exception is H on h-BN, which is seen on B in a thin film, and here rests unbonded. Nothing is checked for the chalcogenides, or for a barrier at a defect.", "known_errors": "The search can miss a lower path or minimum. Two random cases that were searched again, harder and from another seed, gave the same within 1 meV, which is too few to say how often. The cell's size is still untested for atoms. The other functionals are at the main one's lattice constant, so part of their spread is strain. In graphene and h-BN, RPBE gains about 0.8 eV for each Å by which the sheet's bonds lengthen in all, which can be most of a low barrier, and rev-vdW-DF2 a third of that. ", "definitions": "A minimum counts if the guest has pulled none of the sheet's atoms from its place and lies within 3.1 Å of the defect's axis, or else only where no other was found. A landing is the lowest such one that an atom dropped from that side relaxed into, which can lie within the sheet, or any lower one on the paths at over 0.5 Å from the middle on that side, if the way from there has the same top. A barrier is the path's top over that landing, so it leaves out the energy to get away again afterwards. The binding energy is the free atom's and the empty sheet's, less that of the deepest minimum that counts, which needn't lie on the path. A height is over the sheet's middle plane, as that lies about the atom. ", "empty_sheet": {"cell": "B48N48", "lattice_constant_A": 2.498, "faces_are_alike": false, "widest_straight_channel_radius_to_the_nuclei_A": 1.57, "buckling_A": 2.19, "cell_moment_muB": 0, "gap_between_the_cells_levels_at_Γ_eV": {"r²SCAN+rVV10": 3.36, "HSE06+D3(BJ)": 4.17}, "about": "The cell holds two opposed boundaries, 9.7 Å apart. Its sides were relaxed beforehand in another program (our DFT code), and scaled to this lattice constant. The second boundary has the other element's like bonds, and the gap can be its."}, "free_atom_moment_muB": {"r²SCAN+rVV10": 2.0, "HSE06+D3(BJ)": 2.0, "rev-vdW-DF2": 2.0, "RPBE+D3(0)": 2.0}, "outcome": "A trap lies on the path, out of which the atom has to climb about 3.3 eV in r²SCAN+rVV10, more than the barrier from above. The highest hop stays outside the sheet, on one face, so the crossing itself is easier than the barrier. The top isn't a saddle, but the lowest point nearby at which the states of 0 and 2 μB cross in r²SCAN+rVV10, so this path changes its total spin there, and no rate is given. Only those two were calculated there. Each functional's energy is the mean of the two, with the weights at which r²SCAN+rVV10's forces cancel, and the top's moments, gaps and charge are those of the state of 0 μB. In r²SCAN+rVV10 the opening holds the atom 3.2 eV more tightly than the perfect sheet's face does, so getting away costs more than passing.", "energies": {"binding_energy_eV": {"r²SCAN+rVV10": 3.95, "HSE06+D3(BJ)": 3.85, "rev-vdW-DF2": 3.97, "RPBE+D3(0)": 3.87}, "top_over_the_free_atom_eV": {"r²SCAN+rVV10": -0.23, "HSE06+D3(BJ)": -0.3, "rev-vdW-DF2": -0.42, "RPBE+D3(0)": -0.2}, "top_over_the_deepest_minimum_eV": {"r²SCAN+rVV10": 3.72, "HSE06+D3(BJ)": 3.55, "rev-vdW-DF2": 3.55, "RPBE+D3(0)": 3.68}, "deepest_minimum_over_an_adatom_on_the_perfect_sheet_eV": {"r²SCAN+rVV10": -3.21, "HSE06+D3(BJ)": -3.07, "rev-vdW-DF2": -3.2, "RPBE+D3(0)": -3.22}, "top_over_an_adatom_on_the_perfect_sheet_eV": {"r²SCAN+rVV10": 0.52, "HSE06+D3(BJ)": 0.48, "rev-vdW-DF2": 0.35, "RPBE+D3(0)": 0.46}}, "landing_from_above": {"height_A": 2.27, "nearest_neighbours_A": {"N": [2.14]}, "moment_in_the_guest's_paw_sphere_muB": 0.51, "guest_bader_charge_e": 0.12, "largest_move_of_a_sheet_atom_A": 0.17, "cell_moment_muB": {"r²SCAN+rVV10": 2.0, "HSE06+D3(BJ)": 2.0, "rev-vdW-DF2": 2.0, "RPBE+D3(0)": 2.0}, "gap_between_the_cells_levels_at_Γ_eV": {"r²SCAN+rVV10": 1.8, "HSE06+D3(BJ)": 2.28}}, "landing_from_below": {"height_A": -2.34, "nearest_neighbours_A": {"N": [2.06]}, "moment_in_the_guest's_paw_sphere_muB": 0.5, "guest_bader_charge_e": 0.15, "largest_move_of_a_sheet_atom_A": 0.31, "cell_moment_muB": {"r²SCAN+rVV10": 2.0, "HSE06+D3(BJ)": 2.0, "rev-vdW-DF2": 2.0, "RPBE+D3(0)": 2.0}, "gap_between_the_cells_levels_at_Γ_eV": {"r²SCAN+rVV10": 1.87, "HSE06+D3(BJ)": 2.34}}, "deepest_minimum": {"height_A": 1.73, "nearest_neighbours_A": {"N": [1.74, 1.74]}, "moment_in_the_guest's_paw_sphere_muB": 0.0, "guest_bader_charge_e": 1.57, "largest_move_of_a_sheet_atom_A": 2.82, "sheet_bonds_opened": ["N–N from 1.43 to 2.50 Å"], "cell_moment_muB": 0, "gap_between_the_cells_levels_at_Γ_eV": {"r²SCAN+rVV10": 2.71, "HSE06+D3(BJ)": 3.6}}, "path": {"about": "From above to below, in r²SCAN+rVV10 on the quicker settings. Energies count from the landing from above, and the images' include the smearing's entropy. Images are only roughly relaxed, on springs, and can lie a few per cent over a saddle. Of two humps in a hop that mirror each other only one was climbed.", "steps": [{"minimum_eV": 0.0, "height_A": 2.27, "nearest_neighbours_A": {"N": [2.14]}}, {"hop": "climbed", "top_eV": 0.61, "images_height_A": [2.27, 2.24, 2.22, 2.84, 2.06, 1.88], "images_eV": [0.0, 0.08, 0.36, 0.51, 0.61, 0.42], "images_cell_moment_muB": [2.0, 2.0, 2.0, 2.0, 0.0, 0.0], "its_top_is_a_crossing_of_the_states_of_muB": [0, 2]}, {"minimum_eV": 0.42, "height_A": 1.88, "nearest_neighbours_A": {"N": [2.03, 2.13], "B": [2.12]}}, {"hop": "climbed", "top_eV": 0.61, "images_height_A": [1.88, 1.94, 1.93, 1.96, 1.97, 1.98, 1.98, 2.06, 2.22, 2.06, 2.06, 2.27, 2.21, 2.42, 2.34, 1.96, 1.69, 1.74, 1.8, 1.73], "images_eV": [0.42, 0.56, 0.47, 0.51, 0.45, 0.42, 0.43, 0.61, 0.2, 0.61, 0.61, 0.3, 0.3, 0.28, 0.24, 0.14, -1.86, -2.12, -2.45, -3.16], "images_cell_moment_muB": [0.0, 0.0, 0.0, 0.0, 0.0, 0.0, 0.0, 0.0, 2.0, 0.0, 0.0, 2.0, 2.0, 0.0, 0.0, 0.0, 0.0, 0.0, 0.0, 0.0], "its_top_is_a_crossing_of_the_states_of_muB": [0, 2], "its_dips_relaxed": [{"minimum_eV": 0.42, "height_A": 1.88, "nearest_neighbours_A": {"N": [2.03, 2.13], "B": [2.12]}}, {"minimum_eV": 0.41, "height_A": 1.98, "nearest_neighbours_A": {"B": [1.99]}}]}, {"minimum_eV": -3.16, "height_A": 1.73, "nearest_neighbours_A": {"N": [1.74, 1.74]}}, {"hop": "climbed", "top_eV": -1.63, "images_height_A": [1.73, 1.41, 1.01, 0.77, 0.52], "images_eV": [-3.16, -2.76, -1.63, -2.09, -2.31], "images_cell_moment_muB": [0.0, 0.0, 0.0, 0.0, 0.0]}, {"minimum_eV": -2.31, "height_A": 0.52, "nearest_neighbours_A": {"N": [1.75, 1.78, 1.8], "B": [1.99, 2.15]}}, {"hop": "climbed", "top_eV": -1.34, "images_height_A": [0.52, 0.58, 0.63, 0.57, 0.39, 0.18, -0.15, -0.25, -0.45, -0.5, -0.52], "images_eV": [-2.31, -2.19, -1.99, -1.76, -1.34, -1.57, -1.68, -1.88, -2.1, -2.23, -2.31], "images_cell_moment_muB": [0.0, 0.0, 0.0, 0.0, 0.0, 0.0, 0.0, 0.0, 0.0, 0.0, 0.0]}, {"minimum_eV": -2.31, "height_A": -0.52, "nearest_neighbours_A": {"N": [1.75, 1.78, 1.8], "B": [1.99, 2.15]}}, {"hop": "climbed", "top_eV": -1.63, "images_height_A": [-0.52, -0.82, -1.01, -1.43, -1.73], "images_eV": [-2.31, -2.0, -1.63, -2.8, -3.15], "images_cell_moment_muB": [0.0, 0.0, 0.0, 0.0, 0.0]}, {"minimum_eV": -3.15, "height_A": -1.73, "nearest_neighbours_A": {"N": [1.74, 1.74]}}, {"hop": "it gave no reliable top, but its images lie well under the highest hop's", "highest_image_eV": 0.12}, {"minimum_eV": -0.09, "height_A": -2.34, "nearest_neighbours_A": {"N": [2.06]}}], "crosses_this_far_from_the_axis_A": 0.3, "higher_paths_tops_eV": [0.93]}, "structures": {"about": "Cartesian positions in Å, from r²SCAN+rVV10, of the guest and then of 30 of the sheet's atoms about its way.", "cell": [[13.247, 0.0, 0.0], [0.0, 19.329, 0.0], [0.0, 0.0, 14.0]], "empty": ["N -3.32 2.40 -0.70", "B -2.83 1.11 -0.95", "B -5.09 0.00 -0.81", "N -1.46 0.72 -0.90", "N 0.97 1.36 -0.64", "B -0.44 1.68 -0.65", "B -0.01 4.13 -0.19", "N -0.94 3.06 -0.45", "B -2.35 3.40 -0.41", "N 1.41 3.85 -0.25", "B 1.87 2.52 -0.55", "B 3.79 -1.11 -0.94", "B -2.35 -3.40 -0.41", "N -2.83 -4.72 -0.07", "B -4.75 -2.52 -0.54", "N 3.30 2.40 -0.70", "N -0.94 -3.06 -0.45", "N 2.93 0.00 -1.08", "B 3.79 1.11 -0.95", "B -0.01 -4.13 -0.19", "N -1.46 -0.72 -0.90", "B -0.44 -1.68 -0.65", "N 0.97 -1.36 -0.64", "B 1.53 0.00 -0.81", "N 1.41 -3.85 -0.25", "B 1.87 -2.52 -0.54", "N 3.30 -2.40 -0.70", "N -3.32 -2.40 -0.70", "B -2.83 -1.11 -0.95", "N -3.70 0.00 -1.08"], "landing_from_above": ["Si 1.01 -1.05 1.64", "N -3.32 2.39 -0.69", "B -2.83 1.10 -0.93", "B -5.09 0.00 -0.81", "N -1.46 0.71 -0.89", "N 0.97 1.39 -0.69", "B -0.45 1.69 -0.66", "B -0.01 4.14 -0.21", "N -0.94 3.06 -0.46", "B -2.35 3.40 -0.41", "N 1.41 3.87 -0.30", "B 1.88 2.54 -0.60", "B 3.79 -1.11 -0.92", "B -2.35 -3.41 -0.42", "N -2.83 -4.72 -0.08", "B -4.75 -2.52 -0.56", "N 3.30 2.41 -0.76", "N -0.94 -3.06 -0.44", "N 2.92 0.00 -1.09", "B 3.79 1.11 -0.99", "B -0.01 -4.14 -0.18", "N -1.45 -0.72 -0.93", "B -0.47 -1.68 -0.59", "N 0.96 -1.34 -0.48", "B 1.55 0.04 -0.75", "N 1.41 -3.86 -0.23", "B 1.89 -2.53 -0.44", "N 3.30 -2.39 -0.66", "N -3.32 -2.40 -0.72", "B -2.83 -1.11 -0.97", "N -3.70 0.00 -1.09"], "landing_from_below": ["Si -1.23 -0.99 -3.24", "N -3.32 2.34 -0.50", "B -2.84 1.08 -0.85", "B -5.09 -0.01 -0.82", "N -1.46 0.70 -0.84", "N 0.97 1.37 -0.68", "B -0.44 1.67 -0.62", "B -0.01 4.12 -0.14", "N -0.94 3.03 -0.35", "B -2.35 3.37 -0.26", "N 1.41 3.85 -0.26", "B 1.88 2.53 -0.59", "B 3.79 -1.10 -0.92", "B -2.35 -3.40 -0.48", "N -2.83 -4.70 -0.11", "B -4.75 -2.52 -0.62", "N 3.30 2.41 -0.76", "N -0.94 -3.05 -0.47", "N 2.93 0.00 -1.10", "B 3.79 1.11 -0.99", "B -0.01 -4.12 -0.18", "N -1.42 -0.71 -1.20", "B -0.43 -1.71 -0.74", "N 0.96 -1.35 -0.62", "B 1.53 0.01 -0.83", "N 1.40 -3.84 -0.21", "B 1.87 -2.51 -0.50", "N 3.30 -2.38 -0.64", "N -3.32 -2.40 -0.84", "B -2.86 -1.13 -1.19", "N -3.70 0.00 -1.14"], "deepest_minimum": ["Si -0.79 0.01 2.89", "N -3.31 2.36 0.67", "B -2.81 1.21 1.35", "B -5.01 0.00 0.92", "N -1.46 1.25 1.87", "N 0.90 1.41 0.92", "B -0.49 1.91 1.05", "B 0.00 4.15 0.08", "N -0.94 3.12 0.40", "B -2.36 3.40 0.33", "N 1.40 3.86 0.24", "B 1.85 2.54 0.64", "B 3.77 -1.11 0.99", "B -2.36 -3.40 0.35", "N -2.84 -4.68 -0.08", "B -4.73 -2.49 0.49", "N 3.29 2.40 0.75", "N -0.94 -3.12 0.41", "N 2.90 0.00 1.14", "B 3.77 1.11 0.99", "B 0.00 -4.15 0.10", "N -1.46 -1.24 1.88", "B -0.49 -1.91 1.06", "N 0.90 -1.41 0.92", "B 1.47 0.00 1.04", "N 1.40 -3.86 0.25", "B 1.85 -2.54 0.65", "N 3.29 -2.40 0.76", "N -3.31 -2.36 0.68", "B -2.81 -1.20 1.36", "N -3.62 0.00 1.40"]}, "run_times": ["r²SCAN+rVV10 relaxations of the perfect sheet's unit in VASP, at eight lattice constants (2 atoms): 412 s on 8 vCPUs (AMD EPYC).", "r²SCAN+rVV10 relaxation in VASP, with any trials of other spin states, 22 runs (96 to 97 atoms): 945 to 10,606 s each on 16 vCPUs (AMD EPYC, Intel Xeon).", "a search for resting places and paths, by the learned potential PET-MAD-S 1.6 (97 atoms): 2,370 s on 8 vCPUs (Intel Xeon).", "r²SCAN+rVV10 relaxation of one image across its path, in VASP, 98 runs (97 atoms): 560 to 10,159 s each on 16 vCPUs (AMD EPYC, Intel Xeon).", "r²SCAN+rVV10 search for the lowest crossing of two spin states, in VASP, 22 runs (97 atoms): 2,699 to 18,470 s each on 16 vCPUs (AMD EPYC, Intel Xeon).", "r²SCAN+rVV10 search for a saddle in VASP, with the guest's vibrations and any trials of other spin states there, 10 runs (97 atoms): 1,744 to 29,759 s each on 16 vCPUs (AMD EPYC, Intel Xeon).", "r²SCAN+rVV10 search for a saddle in VASP, which didn't settle, 4 runs (97 atoms): 3,354 to 18,370 s each on 16 vCPUs (AMD EPYC, Intel Xeon).", "single points in VASP, with any trials of other spin states, by r²SCAN+rVV10, rev-vdW-DF2, RPBE+D3(0), 6 runs (96 to 97 atoms): 620 to 4,004 s each on 16 vCPUs (AMD EPYC, Intel Xeon).", "single points in VASP, with any trials of other spin states, by r²SCAN+rVV10, HSE06+D3(BJ), 6 runs (96 to 97 atoms): 657 to 4,599 s each on 32 vCPUs (AMD EPYC, Intel Xeon).", "single points in VASP, with any trials of other spin states, by r²SCAN+rVV10 (96 atoms): 799 s on 16 vCPUs (AMD EPYC).", "single points in VASP, with any trials of other spin states, by r²SCAN+rVV10, rev-vdW-DF2, RPBE+D3(0) (1 atoms): 501 s on 8 vCPUs (AMD EPYC).", "single points in VASP, with any trials of other spin states, by r²SCAN+rVV10, HSE06+D3(BJ) (1 atoms): 339 s on 8 vCPUs (AMD EPYC).", "single points in VASP, with any trials of other spin states, by r²SCAN+rVV10 (1 atoms): 328 s on 8 vCPUs (AMD EPYC)."]}